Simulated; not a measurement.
{"what": "The passage of one Sn atom through monolayer 1H-MoS₂ with Nb in place of one Mo.", "series": ["Metals through monolayer 1H-MoS₂ with Nb in place of one Mo (the metal changes)", "Sn through openings in monolayer 1H-MoS₂ (the opening changes)"], "method": "Plane-wave PAW DFT in our DFT code, with a smooth cutoff about 450 eV, Gaussian smearing of 0.01 eV, a dipole correction and a search for lower electronic states at each minimum and top. Structures, and every value that names no other method, are from r²SCAN+rVV10 on Γ alone, at its own lattice constant. The values of HSE06+rVV10, rev-vdW-DF2, RPBE are single points at those structures, and not their own minima or saddles. HSE06's rVV10 has our DFT code's own fitted damping. RPBE has no dispersion. Each value under energies includes the change that r²SCAN+rVV10 gave on a Γ-centred 3×3 k-mesh. The periodic cell is neutral, with one guest, and the sheet free-standing, with no substrate, metal film or field. Energies are static, with no zero-point or thermal terms, and with collinear spin and no spin–orbit coupling.", "search": "The learned potential PET-MAD-S 1.6 proposed the structures: it dropped the atom on up to ten spots of each face (or of one, where they're alike) and put it at 16 random places in the sheet, all within 2.4 Å of the defect's middle, and relaxed 12 ways through, of which 3 had their minima relaxed in DFT. The minima and tops given here were then relaxed in r²SCAN+rVV10, with every atom free and the cell fixed, the tops by a climbing elastic band. The atom was also dropped into the widest channel in r²SCAN+rVV10 itself. The path is the lowest over all those hops, which may be joined through copies by symmetry. Hops that looked far lower than the highest weren't climbed. No path was tried on which the atom stays behind in place of one of the sheet's, so a lower route may exist. The landings and the path were chosen on the coarser k-mesh. In choosing the deepest minimum, one more within 0.15 eV of the lowest was also compared on the finer one.", "lab_check": "The barriers are unchecked, as we found no measured one for a metal's passage through a known opening. Against related measurements, mostly on supported sheets or bulk crystals, r²SCAN+rVV10 missed two of our marks. Taking a top under the free atom's energy plus 0.3 eV as passable, it gave 4 of 5 reported outcomes (3 of them inferred with DFT's help), but not the only one that was blocked, Au at bilayer silica. For K on graphene it gave a binding 46% (0.46 eV) stronger, and a height just over 7% lower, than those on graphite, against marks of 25% and 7%. It met our marks on 6 bond lengths in graphene's holes (1.2% off on average; 4 are EXAFS fits of N-doped carbon powders) and on adatoms' sites and magnetism (5 of 6 right, but not Co's site).", "known_errors": "The search can miss a lower path or minimum. A second one, with other random starts and twice the effort, moved 5 of 58 random cases' barriers by over 0.1 eV: one down by 0.4 eV (53%), and four up by 8 to 14%. Another learned potential led DFT to a barrier over 0.1 eV lower in 2 of 27 (by 4 to 5%), and to such a deeper minimum in 1 of 28 (by 7% of its binding). Cells about twice as large moved 10 barriers by 0.05 eV on average (1.5% of their mean, but 45% of the smallest), and their binding energies by up to 7%, though the cases that depend most on the k-mesh weren't among them. In 4 cases VASP, on the same structures, differed by up to 0.02 eV in the barrier (at most 8%) and up to 0.13 eV in the binding energy (29% of that one).", "definitions": "A minimum counts if the guest has pulled none of the sheet's atoms from its place and lies within 3.2 Å of the defect's axis, or else only where no other was found. A landing is the lowest such one that an atom dropped from that side relaxed into, which can lie within the sheet, or at which the proposed paths stopped at over 2.1 Å from the middle on that side, if the way from there has the same top. A barrier is the path's top over that landing, so it leaves out the energy to get away again afterwards. The binding energy is the free atom's and the empty sheet's, less that of the deepest minimum that counts, which needn't lie on the path. A height is over the sheet's middle plane, as that lies about the atom. The solid metal is β-Sn.", "empty_sheet": {"cell": "Mo26S54Nb1", "unstrained_lattice_constant_A": 3.172, "faces_are_alike": true, "widest_straight_channel_radius_to_the_nuclei_A": 1.82, "cell_moment_muB": {"r²SCAN+rVV10": 1.0, "HSE06+rVV10": 1.0, "rev-vdW-DF2": 1.0, "RPBE": 1.0}, "highest_filled_and_lowest_empty_level_from_the_upper_vacuum_eV": {"r²SCAN+rVV10": [-6.12, -5.98], "HSE06+rVV10": [-6.37, -6.03]}, "about": "This is the lowest form that was found from starts near the plain cut. One whose atoms have hopped to other sites could be lower.", "largest_move_as_the_opening_relaxed_A": 0.05}, "free_atom_moment_muB": {"r²SCAN+rVV10": 2.0, "HSE06+rVV10": 2.0, "rev-vdW-DF2": 2.0, "RPBE": 2.0}, "energies": {"barrier_from_above_eV": {"r²SCAN+rVV10": 6.74, "HSE06+rVV10": 6.26, "rev-vdW-DF2": 6.75, "RPBE": 6.98}, "binding_energy_eV": {"r²SCAN+rVV10": 2.66, "HSE06+rVV10": 2.86, "rev-vdW-DF2": 2.67, "RPBE": 2.01}, "top_over_the_free_atom_eV": {"r²SCAN+rVV10": 4.08, "HSE06+rVV10": 3.41, "rev-vdW-DF2": 4.08, "RPBE": 4.97}, "deepest_minimum_over_the_solid_metal_eV": {"r²SCAN+rVV10": 0.73}, "top_over_the_solid_metal_eV": {"r²SCAN+rVV10": 7.47}, "deepest_minimum_over_an_adatom_on_the_perfect_sheet_eV": {"r²SCAN+rVV10": -1.48, "HSE06+rVV10": -1.7, "rev-vdW-DF2": -1.46, "RPBE": -1.38}, "top_over_an_adatom_on_the_perfect_sheet_eV": {"r²SCAN+rVV10": 5.27, "HSE06+rVV10": 4.56, "rev-vdW-DF2": 5.29, "RPBE": 5.6}}, "agreement": {"barrier_from_above": "The 4 functionals span 0.72 eV (11% of r²SCAN+rVV10's value), and agree on the sign.", "binding_energy": "The 4 functionals span 0.85 eV (32% of r²SCAN+rVV10's value), and agree on the sign.", "top_over_the_free_atom": "The 4 functionals span 1.56 eV (38% of r²SCAN+rVV10's value), and agree on the sign."}, "rates": {"about": "log₁₀ of the passages a second of an atom at the upper landing, by Arrhenius's law with an assumed, and not calculated, attempt frequency of 10¹³ per second. It leaves out getting away on the far side, and the atom's leaving by easier ways.", "at_100_C": {"r²SCAN+rVV10": -78.0, "HSE06+rVV10": -71.5, "rev-vdW-DF2": -78.2, "RPBE": -81.3, "spread_in_decades": 9.7}, "at_400_C": {"r²SCAN+rVV10": -37.5, "HSE06+rVV10": -33.9, "rev-vdW-DF2": -37.5, "RPBE": -39.3, "spread_in_decades": 5.4}}, "landing_from_above": {"height_A": 3.56, "nearest_neighbours_A": {"S": [2.6, 2.61]}, "guest_hirshfeld_moment_muB": 0.62, "guest_bader_charge_e": 0.77, "largest_move_of_a_sheet_atom_A": 0.05, "cell_moment_muB": {"r²SCAN+rVV10": 1.0, "HSE06+rVV10": 1.0, "rev-vdW-DF2": 1.0, "RPBE": 1.0}, "highest_filled_and_lowest_empty_level_from_the_upper_vacuum_eV": {"r²SCAN+rVV10": [-4.78, -4.02], "HSE06+rVV10": [-4.93, -3.88]}}, "top_of_the_path": {"height_A": 1.15, "nearest_neighbours_A": {"S": [2.27, 2.49], "Mo": [2.5, 2.77, 3.06]}, "guest_hirshfeld_moment_muB": 0.01, "guest_bader_charge_e": 0.93, "sheet_bonds_opened": ["Mo–Nb from 3.20 to 4.50 Å", "Mo–S from 2.40 to 4.57 Å", "Mo–S from 2.40 to 3.35 Å"], "sheet_bonds_made": ["Mo–S from 3.96 to 2.57 Å", "Mo–S from 3.96 to 2.74 Å"], "largest_move_of_a_sheet_atom_A": 1.31, "cell_moment_muB": {"r²SCAN+rVV10": 1.0, "HSE06+rVV10": 1.0, "rev-vdW-DF2": 1.0, "RPBE": 1.0}, "highest_filled_and_lowest_empty_level_from_the_upper_vacuum_eV": {"r²SCAN+rVV10": [-5.35, -4.85], "HSE06+rVV10": [-5.67, -4.71]}, "energy_of_bending_the_sheet_alone_eV": 7.62}, "path": {"about": "From above to below, in r²SCAN+rVV10, without the finer mesh. Energies count from the landing from above, and the images' include the smearing's entropy.", "steps": [{"minimum_eV": 0.0, "height_A": 3.56, "nearest_neighbours_A": {"S": [2.6, 2.61]}}, {"hop": "not climbed, as it looked far lower than the highest"}, {"minimum_eV": 0.12, "height_A": 3.64, "nearest_neighbours_A": {"S": [2.62, 2.63]}}, {"hop": "climbed", "top_eV": 6.7, "images_height_A": [3.64, 3.65, 2.89, 2.2, 1.55, 1.15, 0.68, 0.34, -0.0], "images_eV": [0.12, 0.1, 1.52, 4.38, 5.77, 6.7, 6.4, 6.25, 6.2], "images_cell_moment_muB": [1.0, 1.0, 1.0, 1.0, 1.0, 1.0, 1.0, 1.0, 1.0]}, {"minimum_eV": 6.2, "height_A": -0.0, "nearest_neighbours_A": {"S": [2.36, 2.36], "Mo": [2.43, 2.62, 2.97], "Nb": [2.98]}}, {"hop": "a copy of another by symmetry", "top_eV": 6.7, "images_height_A": [0.0, -0.34, -0.68, -1.15, -1.55, -2.2, -2.89, -3.65, -3.64], "images_eV": [6.2, 6.25, 6.4, 6.7, 5.77, 4.38, 1.52, 0.1, 0.12], "images_cell_moment_muB": [1.0, 1.0, 1.0, 1.0, 1.0, 1.0, 1.0, 1.0, 1.0]}, {"minimum_eV": 0.12, "height_A": -3.64, "nearest_neighbours_A": {"S": [2.62, 2.63]}}, {"hop": "not climbed, as it looked far lower than the highest"}, {"minimum_eV": 0.0, "height_A": -3.56, "nearest_neighbours_A": {"S": [2.6, 2.61]}}], "crosses_this_far_from_the_axis_A": 2.8, "higher_paths_tops_eV": [7.72]}, "structures": {"about": "Cartesian positions in Å, from r²SCAN+rVV10, of the guest and of 24 of the sheet's atoms about its way.", "cell": [[14.276, 8.242, 0.0], [-14.276, 8.242, 0.0], [0.0, 0.0, 17.0]], "empty": ["Mo 3.20 -0.01 0.00", "S -3.17 1.83 1.55", "S -3.17 1.83 -1.55", "Nb 0.00 0.00 0.00", "S 1.63 -0.94 1.56", "S 1.63 -0.94 -1.56", "Mo -1.59 2.78 0.00", "S 0.00 1.88 1.56", "S 0.00 1.88 -1.56", "Mo 1.59 2.78 0.00", "Mo -3.18 -5.50 0.00", "Mo 0.00 -5.49 0.00", "Mo -1.61 -2.77 0.00", "S 0.00 -3.66 1.55", "S 0.00 -3.66 -1.55", "Mo 1.61 -2.77 0.00", "Mo -4.78 -2.76 0.00", "S -3.19 -3.68 1.55", "S -3.19 -3.68 -1.55", "S -4.78 -0.92 1.55", "S -4.78 -0.92 -1.55", "Mo -3.20 -0.01 0.00", "S -1.63 -0.94 1.56", "S -1.63 -0.94 -1.56"], "landing_from_above": ["Sn 0.00 -0.67 3.59", "Mo 3.21 0.02 0.02", "S -3.19 1.85 1.56", "S -3.18 1.83 -1.55", "Nb 0.00 0.01 0.03", "S 1.66 -0.96 1.61", "S 1.62 -0.93 -1.53", "Mo -1.60 2.77 0.01", "S 0.00 1.91 1.59", "S 0.00 1.86 -1.56", "Mo 1.60 2.77 0.00", "Mo -3.18 -5.51 -0.01", "Mo 0.00 -5.50 0.00", "Mo -1.59 -2.79 0.01", "S 0.00 -3.69 1.57", "S 0.00 -3.67 -1.55", "Mo 1.59 -2.79 0.01", "Mo -4.76 -2.75 0.00", "S -3.19 -3.69 1.56", "S -3.18 -3.67 -1.56", "S -4.79 -0.91 1.56", "S -4.77 -0.91 -1.55", "Mo -3.21 0.02 0.02", "S -1.66 -0.96 1.60", "S -1.62 -0.93 -1.53"], "top_of_the_path": ["Sn -2.18 -2.09 1.42", "Mo 3.16 -0.01 -0.01", "S -3.25 2.14 1.68", "S -3.16 1.83 -1.45", "Nb 0.02 0.16 0.22", "S 1.66 -0.98 1.62", "S 1.50 -0.91 -1.48", "Mo -1.61 2.87 0.06", "S 0.04 2.13 1.66", "S -0.04 1.88 -1.49", "Mo 1.59 2.83 -0.01", "Mo -3.49 -5.63 -0.03", "Mo 0.39 -5.67 -0.09", "Mo -1.51 -4.07 0.04", "S 0.33 -3.92 1.58", "S 0.15 -3.78 -1.61", "Mo 1.72 -2.81 -0.01", "Mo -4.91 -2.74 0.20", "S -3.64 -4.04 1.91", "S -3.35 -3.66 -1.43", "S -4.92 -0.84 1.77", "S -4.69 -0.89 -1.33", "Mo -3.25 0.20 0.31", "S -1.55 -0.10 2.31", "S -1.62 -0.92 -1.09"]}, "run_times": ["relaxation with r²SCAN+rVV10 in our DFT code (3 atoms): 6 s on 8 vCPUs (AMD EPYC).", "starting structures, relaxed by the learned potential PET-MAD-S 1.6 (81 atoms): 45 s on 4 vCPUs (AMD EPYC).", "r²SCAN+rVV10 relaxations in our DFT code, with searches for lower electronic states, 15 runs (81 to 82 atoms): 124 to 972 s each on 16 vCPUs (AMD EPYC, Intel Xeon).", "a search for resting places and paths, by the learned potential PET-MAD-S 1.6 (82 atoms): 1,639 s on 8 vCPUs (AMD EPYC).", "r²SCAN+rVV10 climbing elastic band in our DFT code, with a search for lower electronic states at its top, 4 runs (82 atoms): 939 to 2,905 s each on 16 vCPUs (AMD EPYC, Intel Xeon).", "single points in our DFT code, with searches for lower electronic states, by r²SCAN+rVV10, rev-vdW-DF2, RPBE, 5 runs (1 to 82 atoms): 136 to 1,147 s each on 16 vCPUs (AMD EPYC, Intel Xeon, Intel Xeon 6975P-C).", "HSE06+rVV10 single point in our DFT code, started from r²SCAN+rVV10's, with searches for lower electronic states, 2 runs (82 atoms): 27 to 35 s each on one H100.", "single points in our DFT code, with searches for lower electronic states, by r²SCAN+rVV10 (81 atoms): 578 s on 16 vCPUs (Intel Xeon).", "HSE06+rVV10 single point in our DFT code, started from r²SCAN+rVV10's, with searches for lower electronic states, 2 runs (1 to 81 atoms): 23 to 78 s each on one H200.", "r²SCAN+rVV10 relaxation of the solid metal in our DFT code (2 atoms): 20 s on 8 vCPUs (AMD EPYC)."]}